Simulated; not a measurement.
{"material": "amorphous As₂₄Te₇₆", "nominal_atomic_percent": {"As": 24.0, "Te": 76.0}, "how_its_cells_were_made": "A learned potential (a NEP) made 4 melts of about 100 atoms. Molecular dynamics on the forces of r²SCAN+rVV10, by our DFT code at Γ and a low cutoff, cooled them from 1200 to 300 K at 14 K/ps, under 0.3 GPa. The same functional and build, without spin, then relaxed each glass's atoms and volume at 0 K. The load was chosen to bring six trial glasses near their measured densities when a learned potential cooled them. So fast a quench leaves more disorder than a real glass has, and keeps some of its melt's bonds. The composition may really crystallise or unmix.", "cells": 4, "density": {"method": "The volume that r²SCAN+rVV10 gave in our DFT code, after its own quench.", "known_error": "It wasn't checked against measurements of glasses with Sb or Te.", "g_per_cm3": 5.39}, "thermal_conductivity": {"method": "Calculated by the harmonic theory of Allen and Feldman, in r²SCAN+rVV10 without spin, by our plane-wave PAW DFT code. That relaxed each cell's atoms again at its volume, to 0.003 eV/Å, and found its force constants by perturbation theory, at 300 eV and Γ. They were interpolated to 4×4×4 wavevectors, with the long-ranged forces of the Born charges. A mode's diffusivity sums its couplings to the others by the heat flux, and we gave that sum's delta function a Gaussian's standard deviation of 0.26 to 0.27 meV, which is four spacings of the lower half of the modes. The modes have Bose–Einstein statistics, and the structure is frozen at every temperature. Anharmonicity, the long free paths of sound waves, any electrons' heat and a film's interfaces are left out.", "known_error": "It usually reads low, and it failed its check on changes. For about 35 chalcogenide glasses and films at room temperature, it gave a median of about 0.75 of the measured value, and 0.6 to 1.15 for eight in ten. Most bulk selenides read about 0.7, as did Ge₂Sb₂Te₅, the best-measured film, while one laboratory's films and two Te-rich glasses mostly read high. It followed the changes among bulk Ge–Ga–Se glasses, but among like tellurides it did worse than assuming none. Other temperatures are unchecked, and many such glasses soften or crystallise below 600 K. Those checks were on cells that learned potentials had cooled, and none has tested cells that DFT cooled.", "numerical_tests": "In tests on about ten chalcogenide cells, another k-point moved the value at 300 K by up to 4%, and the recommended 500 eV by about 1% at most. Leaving out the Born charges' forces lowered it by 2 to 6%. VASP's force constants, with our own sum, gave 7% more in one cell. Twice the atoms moved GeSe₂'s by −1 ± 3%.", "cautions": ["Some of these results are doubtful; see the notes after them."], "at_300_k_w_per_m_k": 0.122, "its_standard_error_over_the_cells": 0.004, "by_cell_at_300_k_w_per_m_k": {"1": 0.125, "2": 0.115, "3": 0.117, "4": 0.131}, "thermal_diffusivity_at_300_k_mm2_per_s": 0.107, "by_temperature_w_per_m_k": {"100 K": 0.116, "150 K": 0.12, "200 K": 0.121, "250 K": 0.122, "300 K": 0.122, "400 K": 0.122, "500 K": 0.122, "600 K": 0.123}, "notes_on_the_results": {"cautions": ["In cells 1 and 3, some interpolated modes away from Γ are imaginary, and are left out."]}}, "thermodynamics": {"method": "Our harmonic sums over the same r²SCAN+rVV10 modes of our DFT code, at constant volume.", "known_error": "They weren't checked against measurements. They leave out anharmonicity, expansion, the glass transition and the configurational entropy.", "heat_capacity_j_per_g_k": {"100 K": 0.177, "150 K": 0.196, "200 K": 0.205, "250 K": 0.209, "300 K": 0.211, "400 K": 0.214, "500 K": 0.215, "600 K": 0.215}, "vibrational_entropy_at_300_k_j_per_k_and_mole_of_atoms": 49.6, "zero_point_energy_mev_per_atom": 18.7}, "vibrations": {"method": "Our sums over the same harmonic r²SCAN+rVV10 modes and Allen–Feldman diffusivities of our DFT code, with the cells pooled. A participation ratio is 1 where all atoms share a mode's energy equally.", "known_error": "They weren't checked against measurements. In four cells of various glasses, VASP's wavenumbers agreed within about 5 cm⁻¹ (root mean square). So small a cell describes the lowest band poorly, and overstates a localised mode's participation ratio.", "columns": ["per cent of the modes", "their mean diffusivity in mm²/s", "per cent of the conductivity at 300 K", "their mean participation ratio at Γ", "per cent of the infrared intensity at Γ, by the Born charges of every cell"], "by_wavenumber_per_cm": {"0 to 20": [4.7, 0.394, 17.6, 0.41, 1.8], "20 to 40": [14.5, 0.233, 32.3, 0.47, 5.9], "40 to 60": [15.9, 0.158, 24.0, 0.46, 10.6], "60 to 80": [14.5, 0.107, 14.8, 0.4, 10.8], "80 to 100": [10.3, 0.059, 5.8, 0.29, 10.9], "100 to 120": [3.8, 0.024, 0.9, 0.13, 10.2], "120 to 140": [3.9, 0.02, 0.7, 0.09, 13.7], "140 to 160": [6.4, 0.02, 1.2, 0.11, 11.7], "160 to 180": [9.9, 0.016, 1.5, 0.11, 10.2], "180 to 200": [8.3, 0.012, 0.9, 0.09, 8.5], "200 to 220": [5.4, 0.008, 0.4, 0.06, 4.2], "220 to 240": [1.5, 0.0, 0.0, 0.03, 0.9], "240 to 260": [0.8, 0.001, 0.0, 0.03, 0.6]}}, "run_times": ["r²SCAN+rVV10 dynamics in our DFT code, for one of a quench's four stages, 16 runs (100 atoms): 150 to 212 s each on one H200.", "r²SCAN+rVV10 relaxation in our DFT code, 4 runs (100 atoms): 163 to 483 s each on 8 vCPUs (AMD EPYC).", "r²SCAN+rVV10 relaxation, perturbation theory with a field and Allen–Feldman sums in our DFT code, 4 runs (100 atoms): 2,422 to 6,063 s each on 16 vCPUs (Intel Xeon)."]}